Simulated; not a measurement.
{"formula": "Cs3SbO3", "space_group": "P2_13", "property": "Raman spectrum", "method": {"name": "harmonic modes at Γ, from force constants by displacements in r²SCAN+rVV10, and Born charges and Raman tensors by perturbation theory in r²SCAN, with Placzek's formula for a powder's areas at 532 nm and 300 K, off resonance", "program": "The DFT code, with our own scripts for the modes, their symmetries and their areas", "known_error": "In our tests on 40 insulators, half of 110 measured Raman lines were met within 1.4%, and nine in ten within 7%; the line of largest area was the one that is measured strongest in 8 of 10 crystals (whose spectra we took from memory), and no efficiency was set against a measured one."}, "notes": ["Strongest means of largest area. Widths aren't calculated, and a narrow line may stand taller.", "Only a few kinds of bond are examined in naming a mode's motion, so it may also stretch others.", "The values leave out spin–orbit coupling.", "The remaining notes are on the crystal's structure and ground state.", "The gap in r²SCAN+rVV10 is typically 20 to 30% too narrow, by our tests."], "caution": "Some of these results are doubtful; see the notes after them.", "values": {"lines_allowed_by_symmetry": 34, "strongest_line_cm-1": 591, "strongest_line_percent_of_area": 34, "strongest_line_efficiency_1e-9_per_cm_per_sr": 130, "total_efficiency_1e-9_per_cm_per_sr": 380, "lines": [{"frequency_cm-1": 40, "symmetry": "E", "area_percent_of_strongest": null, "kinetic_energy_and_motion": "Cs 81%"}, {"frequency_cm-1": 46, "symmetry": "T", "area_percent_of_strongest": null, "kinetic_energy_and_motion": "Cs 90%"}, {"frequency_cm-1": 50, "symmetry": "A", "area_percent_of_strongest": 1, "kinetic_energy_and_motion": "Cs 96%"}, {"frequency_cm-1": 52, "symmetry": "T", "area_percent_of_strongest": 1, "kinetic_energy_and_motion": "Cs 75%, Sb 17%"}, {"frequency_cm-1": 54, "symmetry": "E", "area_percent_of_strongest": 36, "kinetic_energy_and_motion": "Cs 67%, Sb 25%"}, {"frequency_cm-1": 56, "symmetry": "A", "area_percent_of_strongest": 5, "kinetic_energy_and_motion": "Cs 69%, Sb 23%"}, {"frequency_cm-1": 57, "symmetry": "T", "area_percent_of_strongest": 1, "kinetic_energy_and_motion": "Cs 59%, Sb 33%"}, {"frequency_cm-1": 60, "symmetry": "T", "area_percent_of_strongest": 7, "kinetic_energy_and_motion": "Cs 93%"}, {"frequency_cm-1": 65, "symmetry": "T", "area_percent_of_strongest": 3, "kinetic_energy_and_motion": "Cs 92%"}, {"frequency_cm-1": 67, "symmetry": "E", "area_percent_of_strongest": 9, "kinetic_energy_and_motion": "Cs 83%"}, {"frequency_cm-1": 73, "symmetry": "T", "area_percent_of_strongest": 5, "kinetic_energy_and_motion": "Cs 95%"}, {"frequency_cm-1": 73, "symmetry": "A", "area_percent_of_strongest": "<1", "kinetic_energy_and_motion": "Cs 83%"}, {"frequency_cm-1": 76, "symmetry": "T", "area_percent_of_strongest": 13, "kinetic_energy_and_motion": "Cs 88%"}, {"frequency_cm-1": 87, "symmetry": "T", "area_percent_of_strongest": "<1", "kinetic_energy_and_motion": "Cs 94%"}, {"frequency_cm-1": 93, "symmetry": "T", "area_percent_of_strongest": 11, "kinetic_energy_and_motion": "Sb 51%, Cs 37%; shifts SbO₃ groups"}, {"frequency_cm-1": 104, "symmetry": "E", "area_percent_of_strongest": 2, "kinetic_energy_and_motion": "Cs 60%, Sb 30%"}, {"frequency_cm-1": 106, "symmetry": "T", "area_percent_of_strongest": 2, "kinetic_energy_and_motion": "Sb 48%, Cs 40%; shifts SbO₃ groups"}, {"frequency_cm-1": 110, "symmetry": "A", "area_percent_of_strongest": 7, "kinetic_energy_and_motion": "Cs 48%, Sb 34%, O 17%"}, {"frequency_cm-1": 110, "symmetry": "T", "area_percent_of_strongest": "<1", "kinetic_energy_and_motion": "Cs 48%, Sb 34%, O 18%"}, {"frequency_cm-1": 136, "symmetry": "T", "area_percent_of_strongest": 4, "kinetic_energy_and_motion": "O 88%; turns SbO₃ groups"}, {"frequency_cm-1": 142, "symmetry": "E", "area_percent_of_strongest": 5, "kinetic_energy_and_motion": "O 91%; turns SbO₃ groups"}, {"frequency_cm-1": 144, "symmetry": "A", "area_percent_of_strongest": 3, "kinetic_energy_and_motion": "O 95%; turns SbO₃ groups"}, {"frequency_cm-1": 146, "symmetry": "T", "area_percent_of_strongest": "<1", "kinetic_energy_and_motion": "O 93%; turns SbO₃ groups"}, {"frequency_cm-1": 160, "symmetry": "T", "area_percent_of_strongest": 2, "kinetic_energy_and_motion": "O 91%; turns SbO₃ groups"}, {"frequency_cm-1": 271, "symmetry": "E", "area_percent_of_strongest": "<1", "kinetic_energy_and_motion": "O 93%; bends SbO₃ groups"}, {"frequency_cm-1": 271, "symmetry": "T", "area_percent_of_strongest": 11, "kinetic_energy_and_motion": "O 93%; bends SbO₃ groups"}, {"frequency_cm-1": 304, "symmetry": "T", "area_percent_of_strongest": 11, "kinetic_energy_and_motion": "O 96%; bends SbO₃ groups"}, {"frequency_cm-1": 305, "symmetry": "A", "area_percent_of_strongest": "<1", "kinetic_energy_and_motion": "O 80%, Sb 19%; bends SbO₃ groups"}, {"frequency_cm-1": 323, "symmetry": "T", "area_percent_of_strongest": 1, "kinetic_energy_and_motion": "O 84%, Sb 15%; bends SbO₃ groups"}, {"frequency_cm-1": 591, "symmetry": "E", "area_percent_of_strongest": 100, "kinetic_energy_and_motion": "O 87%; stretches Sb–O antisymmetrically"}, {"frequency_cm-1": 599, "symmetry": "T", "area_percent_of_strongest": "<1", "kinetic_energy_and_motion": "O 87%; stretches Sb–O antisymmetrically"}, {"frequency_cm-1": 611, "symmetry": "T", "area_percent_of_strongest": "<1", "kinetic_energy_and_motion": "O 88%; stretches Sb–O antisymmetrically"}, {"frequency_cm-1": 661, "symmetry": "A", "area_percent_of_strongest": 42, "kinetic_energy_and_motion": "O 93%; stretches Sb–O symmetrically"}, {"frequency_cm-1": 664, "symmetry": "T", "area_percent_of_strongest": 6, "kinetic_energy_and_motion": "O 92%; stretches Sb–O symmetrically"}], "optical_modes_by_where_symmetry_allows_them": {"Raman": "7A + 7E", "Raman and infrared": "20T"}, "mean_electronic_permittivity": 3.27}, "structure": {"cell": {"a": 9.078}, "sites": [["Cs", "4a", 0.02, 0.02, 0.02], ["Cs", "4a", 0.2736, 0.2736, 0.2736], ["Cs", "4a", 0.7779, 0.7779, 0.7779], ["Sb", "4a", 0.5046, 0.5046, 0.5046], ["O", "12b", 0.0057, 0.2062, 0.4595]], "relaxed_in": "r²SCAN+rVV10", "starting_structure": "a measured one from the Crystallography Open Database"}, "ground_state": {"method": "r²SCAN+rVV10", "program": "dft", "energy_above_hull_meV_per_atom": 0, "magnetic_order": "none"}, "notes_on_the_results": {"notes": ["Its lines under 50 cm⁻¹ aren't counted among the strongest, in the shares or in the efficiencies. They lie close to the laser's own line, and their areas go nearly as the inverse square of an unsure frequency. As calculated, and in percent of the strongest line above 50 cm⁻¹, those areas are 10 at 40 and under 1 at 46 cm⁻¹.", "For the three strongest lines above 50 cm⁻¹, the sites with at least 15% of the kinetic energy are: O (87%) in the E line at 591 cm⁻¹; O (93%) in the A line at 661 cm⁻¹; Cs3 (45%) and Sb (25%) in the E line at 54 cm⁻¹. An element's sites are numbered in the structure's order.", "Polar modes are given at their transverse frequencies, with only the Raman area that is scattered within about 15 cm⁻¹ of those. Their longitudinal and oblique waves scatter at other frequencies, up to 672 cm⁻¹, and are left out of the lines, the total and the shares.", "A separate calculation of its harmonic spectrum, by frozen waves, found no imaginary mode at its own wavevectors.", "The remaining notes are on the crystal's structure and ground state.", "Learned potentials relaxed some other structures of this formula and put them higher, and DFT didn't calculate them, so one may still be lower."]}, "run_times": {"this_property": ["r²SCAN+rVV10 finite-difference Γ-point phonons with their ground state (28 atoms, 3×3×3 k-mesh): 3.5 min on 16 vCPUs (AMD EPYC).", "r²SCAN DFPT permittivity and Born charges with their ground state (28 atoms, 3×3×3 k-mesh, further k-points of its own for the field's response): 22 s on 16 vCPUs (AMD EPYC).", "r²SCAN DFPT Raman tensors and χ⁽²⁾ with their ground state (28 atoms, 2×2×2 k-mesh, further k-points of its own for the field's response): 5.5 min on 16 vCPUs (Intel Xeon).", "Together these used 2.5 vCPU-hours."]}}